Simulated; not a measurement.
{"formula": "Ti7In3", "space_group": "C2/m", "property": "orbital make-up of the electronic states", "method": {"name": "r²SCAN, with Löwdin's projections of the states", "program": "our DFT code", "known_error": "In our tests on 61 crystals, our DFT code and VASP agreed within 0.05 eV on a centre and 1 point on a share nine times in ten, but another choice of orbitals often changes a share by 10 to 60% of itself, and typically moves a centre by 0.1 eV, or by 0.3 for an early metal's d and 0.7 for a metal's p."}, "notes": ["Our DFT code projects the states on free atoms' orbitals, made orthogonal by Löwdin's method, and our own script averages over energy, so counts and shares are approximate.", "A shell's centre is the mean energy of the middle 80% of its filled states, over all its element's atoms, and its marks are the means around their 10% and 90% points. Its count includes its share of the bonds, so a formally empty shell has one too.", "Energies are from the Fermi level, and states are counted down to −17 eV. A shell may have gaps between its marks, so its centre is a mean and needn't be a level. Weight in a distant band can pull a mark far out, and the centre too.", "Densities of states are of both spins, and are converged to about 5%, except beside narrow peaks and in dips. Those at the Fermi level are averaged over about 0.1 eV, so beside a steep edge they take in its tail.", "The rest of the states lies in shells that aren't named, such as most elements' outer s, or in no orbital, as between the atoms. Most metals' empty p shells aren't projected on, so their neighbours' counts and shares take in part of that weight.", "These states are calculated without spin–orbit coupling, which would split In 5p.", "The remaining notes are on the crystal's structure and ground state.", "r²SCAN can give a metal moments that are too large, or that the real one lacks, and can choose the wrong order."], "values": {"filled_shells": {"Ti 3d": {"electrons_per_atom": 2.9, "centre_eV": -1.25, "lower_mark_eV": -3.2, "upper_mark_eV": -0.3}, "In 5s": {"electrons_per_atom": 1.2, "centre_eV": -6.35, "lower_mark_eV": -8.2, "upper_mark_eV": -3.4}, "In 5p": {"electrons_per_atom": 2.6, "centre_eV": -2.69, "lower_mark_eV": -5.5, "upper_mark_eV": -1.0}}, "states_at_the_fermi_level_per_eV_per_atom": 0.62, "mean_states_per_eV_per_atom_in_ranges_from_the_fermi_level": {"−1.5 to 0 eV": 1.04, "−0.3 to 0 eV": 0.71, "0 to 0.3 eV": 0.78, "0 to 1.5 eV": 1.03}, "shares_at_the_fermi_level_percent": {"Ti 3d": 84, "In 5p": 9, "In 5s": 1, "the rest": 6}, "states_at_the_fermi_level_per_eV_per_atom_of_its_element": {"Ti 3d": 0.74, "In 5s": 0.014, "In 5p": 0.19}}, "structure": {"cell": {"a": 15.032, "b": 4.185, "c": 5.966, "beta": 99.29}, "sites": [["Ti", "2a", 0, 0, 0], ["Ti", "4i", 0.2023, 0, 0.587], ["Ti", "4i", 0.3994, 0, 0.214], ["Ti", "4i", 0.4105, 0, 0.7195], ["In", "2c", 0, 0, 0.5], ["In", "4i", 0.197, 0, 0.1023]], "relaxed_in": "r²SCAN", "starting_structure": "a calculated one from the Alexandria database"}, "ground_state": {"method": "r²SCAN", "program": "our DFT code", "energy_above_hull_meV_per_atom": 30, "magnetic_order": "antiferromagnetic"}, "notes_on_the_results": {"notes": ["Within 1.5 eV of the Fermi level the density of states, per eV and atom and averaged over about 0.1 eV, is highest (1.41) at −0.85 eV. It stays above half of that from −1.98 to −0.18 eV, which reaches beyond those 1.5 eV. Within 1.5 eV of the Fermi level it is lowest (0.62) at the Fermi level."]}, "run_times": {"this_property": ["Our DFT code, r²SCAN single point with density of states (20 atoms, 9×9×9 k-mesh, 16×16×16 k-mesh for the density of states, spin-polarised): 9.2 min on 16 vCPUs (AMD EPYC)."]}}